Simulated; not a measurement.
{"series": "Ir through openings in graphene", "what_changes": "the opening", "about": "These values are gathered from the members' own records, and the series may have further members that aren't given here. A pair of members is compared in the methods that have both. The methods disagree on it if two put it in opposite orders, each by more than any stated margin, and it's otherwise too close to tell if one is within that margin. Signs are counted likewise. A percentage is null where the mean size is within the margin. Agreement between methods doesn't show that they're right.", "quantities": [{"quantity": "the barrier for one neutral atom to pass through, from where it lands on the upper face (0 where it falls into the opening; a low one can hide a deep trap, as it leaves out the energy to get away), in eV"}, {"quantity": "the atom's binding energy in the deepest minimum that was found at the opening with the sheet's atoms in their places, from the free atom (positive where it binds), in eV", "methods_and_checks": ["Plane-wave PAW DFT in our DFT code, on a neutral, free-standing sheet. r²SCAN+rVV10 (in TaS₂ and NbS₂, rev-vdW-DF2) relaxed the minima and paths, which the learned potential PET-MAD-S 1.6 proposed, and the other functionals are single points at its structures. The barriers are unchecked, as we found no measured one for a metal's passage through a known opening. Against related measurements, mostly on supported sheets or bulk crystals, r²SCAN+rVV10 missed two of our marks. Taking a top under the free atom's energy plus 0.3 eV as passable, it gave 4 of 5 reported outcomes (3 of them inferred with DFT's help), but not the only one that was blocked, Au at bilayer silica. For K on graphene it gave a binding 46% (0.46 eV) stronger, and a height just over 7% lower, than those on graphite, against marks of 25% and 7%. It met our marks on 6 bond lengths in graphene's holes (1.2% off on average; 4 are EXAFS fits of N-doped carbon powders) and on adatoms' sites and magnetism (5 of 6 right, but not Co's site). The search can miss a lower path or minimum. A second one, with other random starts and twice the effort, moved 5 of 58 random cases' barriers by over 0.1 eV: one down by 0.4 eV (53%), and four up by 8 to 14%. Another learned potential led DFT to a barrier over 0.1 eV lower in 2 of 27 (by 4 to 5%), and to such a deeper minimum in 1 of 28 (by 7% of its binding). Cells about twice as large moved 10 barriers by 0.05 eV on average (1.5% of their mean, but 45% of the smallest), and their binding energies by up to 7%, though the cases that depend most on the k-mesh weren't among them. In 4 cases VASP, on the same structures, differed by up to 0.02 eV in the barrier (at most 8%) and up to 0.13 eV in the binding energy (29% of that one)."], "members": [{"member": "a 21.8° tilt boundary of pentagons and heptagons", "r²SCAN+rVV10": 1.74, "HSE06+rVV10": 1.65, "rev-vdW-DF2": 2.22, "RPBE": 1.38}, {"member": "no defect", "r²SCAN+rVV10": 1.19, "HSE06+rVV10": 1.17, "rev-vdW-DF2": 1.51, "RPBE": 0.65}, {"member": "a single C vacancy", "r²SCAN+rVV10": 9.35, "HSE06+rVV10": 9.36, "rev-vdW-DF2": 9.47, "RPBE": 8.46}, {"member": "a single C vacancy whose 3 rim atoms are replaced by N", "r²SCAN+rVV10": 4.12, "HSE06+rVV10": 3.99, "rev-vdW-DF2": 4.32, "RPBE": 3.21}, {"member": "a divacancy", "r²SCAN+rVV10": 8.61, "HSE06+rVV10": 8.46, "rev-vdW-DF2": 8.36, "RPBE": 7.09}, {"member": "a divacancy rebuilt as three pentagons and three heptagons", "r²SCAN+rVV10": 2.96, "HSE06+rVV10": 3.04, "rev-vdW-DF2": 3.19, "RPBE": 2.28}, {"member": "a divacancy whose 4 rim atoms are replaced by N", "r²SCAN+rVV10": 8.57, "HSE06+rVV10": 8.49, "rev-vdW-DF2": 8.7, "RPBE": 7.15}, {"member": "a divacancy whose 4 rim atoms are replaced by N and O in turn", "r²SCAN+rVV10": 4.68, "HSE06+rVV10": 4.64, "rev-vdW-DF2": 4.81, "RPBE": 3.19}, {"member": "a divacancy whose 4 rim atoms are replaced by O", "note": "In r²SCAN+rVV10 a minimum with an atom of the sheet out of its place lies 1.47 eV deeper. In its deepest minimum the guest has opened a bond of the sheet, and pushed one O 2.3 Å from its site. That minimum still counts, as each atom keeps at least half of its bonds.", "r²SCAN+rVV10": 2.78, "HSE06+rVV10": 2.44, "rev-vdW-DF2": 2.99, "RPBE": 1.95}, {"member": "a divacancy whose 4 rim atoms each carry one H", "note": "In r²SCAN+rVV10 a minimum with an atom of the sheet out of its place lies 0.22 eV deeper.", "r²SCAN+rVV10": 3.97, "HSE06+rVV10": 3.74, "rev-vdW-DF2": 4.27, "RPBE": 3.18}, {"member": "a trivacancy", "r²SCAN+rVV10": 9.69, "HSE06+rVV10": 9.67, "rev-vdW-DF2": 9.73, "RPBE": 8.31}, {"member": "a four-atom hole (one C and its three neighbours)", "r²SCAN+rVV10": 6.83, "HSE06+rVV10": 6.68, "rev-vdW-DF2": 6.75, "RPBE": 5.37}, {"member": "a four-atom hole (one C and its three neighbours) whose 6 rim atoms each carry one H", "note": "In r²SCAN+rVV10 a minimum with an atom of the sheet out of its place lies 1.16 eV deeper.", "r²SCAN+rVV10": 3.05, "HSE06+rVV10": 2.98, "rev-vdW-DF2": 3.51, "RPBE": 2.51}, {"member": "a six-atom hole (one ring)", "r²SCAN+rVV10": 8.29, "HSE06+rVV10": 8.22, "rev-vdW-DF2": 9.18, "RPBE": 8.19}, {"member": "a six-atom hole (one ring) whose 6 rim atoms are replaced by N", "r²SCAN+rVV10": 5.11, "HSE06+rVV10": 4.73, "rev-vdW-DF2": 5.49, "RPBE": 4.43}, {"member": "a six-atom hole (one ring) whose 6 rim atoms are replaced by O", "note": "In r²SCAN+rVV10 a minimum with an atom of the sheet out of its place lies 1.85 eV deeper. In its deepest minimum the guest has opened a bond of the sheet, and pushed one O 2.0 Å from its site. That minimum still counts, as each atom keeps at least half of its bonds.", "r²SCAN+rVV10": 2.15, "HSE06+rVV10": 1.87, "rev-vdW-DF2": 2.27, "RPBE": 1.34}, {"member": "a six-atom hole (one ring) whose 6 rim atoms each carry one F", "note": "In r²SCAN+rVV10 a minimum with an atom of the sheet out of its place lies 3.94 eV deeper.", "r²SCAN+rVV10": 1.91, "HSE06+rVV10": 1.82, "rev-vdW-DF2": 2.24, "RPBE": 1.34}, {"member": "a six-atom hole (one ring) whose 6 rim atoms each carry one H", "note": "In r²SCAN+rVV10 a minimum with an atom of the sheet out of its place lies 1.14 eV deeper.", "r²SCAN+rVV10": 2.04, "HSE06+rVV10": 1.85, "rev-vdW-DF2": 2.38, "RPBE": 1.55}], "agreement": {"margin": 0.1, "all methods": {"on_each_member's_sign": {"agree": 18, "disagree": 0}, "on_each_pair's_order": {"agree": 139, "disagree": 4, "too_close_to_tell": 10}}, "HSE06+rVV10 against r²SCAN+rVV10": {"on_each_member's_sign": {"agree": 18, "disagree": 0}, "on_each_pair's_order": {"agree": 147, "disagree": 0, "too_close_to_tell": 6}, "mean_difference": -0.124, "mean_absolute_difference_as_percent_of_the_mean_size": 2.8, "mean_absolute_difference_in_changes_between_members_as_percent_of_their_mean_size": 4.1}, "rev-vdW-DF2 against r²SCAN+rVV10": {"on_each_member's_sign": {"agree": 18, "disagree": 0}, "on_each_pair's_order": {"agree": 144, "disagree": 3, "too_close_to_tell": 6}, "mean_difference": 0.242, "mean_absolute_difference_as_percent_of_the_mean_size": 5.8, "mean_absolute_difference_in_changes_between_members_as_percent_of_their_mean_size": 7.9}, "RPBE against r²SCAN+rVV10": {"on_each_member's_sign": {"agree": 18, "disagree": 0}, "on_each_pair's_order": {"agree": 141, "disagree": 4, "too_close_to_tell": 8}, "mean_difference": -0.859, "mean_absolute_difference_as_percent_of_the_mean_size": 17.8, "mean_absolute_difference_in_changes_between_members_as_percent_of_their_mean_size": 14.5}}}]}